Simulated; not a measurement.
{"formula": "TaCl4", "space_group": "C2/m", "property": "dielectric response", "method": {"name": "r²SCAN perturbation theory for the field, and r²SCAN+rVV10 finite displacements for the vibrations, at 0 K", "program": "dft", "known_error": "In our tests against measurements, in r²SCAN, electronic permittivities under 5, in transition metals' compounds, were typically 10% off (4 crystals), and static ones under 20 were 4% off (85, mostly measured at room temperature)."}, "notes": ["In our tests on crystals that have gaps under 1.5 eV and no Pb or Bi, the electronic permittivity was up to 40% off.", "The indices and the reflectance, at normal incidence, hold well below the gap and above the vibrations, and the polarisability is by Clausius and Mossotti's relation. A single permittivity is a mean over directions, and the single index and the reflectance follow from the mean electronic permittivity. The principal indices are listed lowest first, and the birefringence is their spread.", "Tensors have x along a and y in the plane of a and b, and a Born tensor is that of the atom at its site's listed position, with a row for each direction of the field. An element's sites are numbered in the structure's order.", "The listed frequencies are harmonic, at Γ and transverse, with each degenerate set given once. Stability away from Γ wasn't calculated.", "The values leave out spin–orbit coupling.", "The remaining notes are on the crystal's structure and ground state.", "The gap of a halide in r²SCAN+rVV10 is typically 25 to 35% too narrow, by our tests."], "caution": "Some of these results are doubtful; see the notes after them.", "structure": {"cell": {"a": 11.755, "b": 6.752, "c": 8.177, "beta": 131.78}, "sites": [["Ta", "4g", 0, 0.2185, 0], ["Cl", "4i", 0.2172, 0, 0.1814], ["Cl", "4i", 0.3116, 0, 0.8423], ["Cl", "8j", 0.0299, 0.2446, 0.3078]], "relaxed_in": "r²SCAN+rVV10", "starting_structure": "a measured one from the Crystallography Open Database"}, "values": {"static_permittivity": 6.42, "electronic_permittivity": 4.05, "ionic_permittivity": 2.38, "refractive_index": 2.01, "principal_refractive_indices": [1.787, 1.955, 2.265], "birefringence": 0.478, "reflectance_below_the_gap": 0.113, "electronic_polarisability_Å3_per_formula_unit": 14.6, "static_permittivity_tensor": [[4.17, 0, -0.62], [0, 10.6, 0], [-0.62, 0, 4.54]], "electronic_permittivity_tensor": [[3.44, 0, -0.31], [0, 5.13, 0], [-0.31, 0, 3.58]], "born_charges_e": [{"site": "Ta", "mean": 3.6, "tensor": [[2.96, 0, -1.09], [0, 4.16, 0], [-1.03, 0, 3.7]]}, {"site": "Cl1", "mean": -0.56, "tensor": [[-0.57, 0, -0.3], [0, -0.71, 0], [-0.31, 0, -0.39]]}, {"site": "Cl2", "mean": -1.1, "tensor": [[-0.57, 0, -0.17], [0, -2.28, 0], [-0.17, 0, -0.44]]}, {"site": "Cl3", "mean": -0.98, "tensor": [[-0.91, 0.08, 0.78], [0.19, -0.58, -0.26], [0.76, -0.12, -1.44]]}], "infrared_active_frequencies_cm-1": [92, 120, 127, 128, 172, 215, 233, 251, 268, 360, 364, 364], "permittivity_that_each_adds": [1.36, 0.01, 0.0, 0.11, 0.05, 0.01, 0.41, 0.02, 0.0, 0.09, 0.03, 0.28], "other_optical_frequencies_cm-1": [49, 71, 88, 113, 123, 144, 163, 184, 203, 242, 266, 271, 328, 344, 378], "highest_polar_longitudinal_frequency_cm-1": 409}, "ground_state": {"method": "r²SCAN+rVV10", "program": "dft", "energy_above_hull_meV_per_atom": 8, "magnetic_order": "none"}, "notes_on_the_results": {"notes": ["The least direct gap is only 1.41 eV in r²SCAN+rVV10, whose gaps are usually too narrow, so the electronic permittivity and the figures that grow with it may be too large. In our tests r²SCAN's ε∞ was 7% above measurement in GaAs, but 29% in Cu₂O, whose band edge has d states.", "Of the 2.38 that the ions add to the mean permittivity, 1.36 comes from the vibration at 92 cm⁻¹ (kinetic energy 71% Cl and 29% Ta), 0.41 from that at 233 cm⁻¹ (87% Cl and 13% Ta) and 0.28 from that at 364 cm⁻¹ (77% Cl and 23% Ta). The polar vibrations' mean frequency, weighted by what each adds and taken over inverse squares, is 115 cm⁻¹.", "The lowest optical vibration's kinetic energy is 100% Cl, and the highest one's 100% Cl.", "The structure's symmetry forbids piezoelectricity.", "The remaining notes are on the crystal's structure and ground state.", "Learned potentials relaxed some other structures of this formula and put them higher, and DFT didn't calculate them, so one may still be lower."]}, "run_times": {"this_property": ["r²SCAN+rVV10 finite-difference Γ-point phonons with their ground state (10 atoms, 100 k-points): 60 s on 16 vCPUs (AMD EPYC).", "r²SCAN DFPT permittivity and Born charges with their ground state (10 atoms, 100 k-points, further k-points of its own for the field's response): 17 s on 16 vCPUs (AMD EPYC).", "Together these used 21 vCPU-minutes."]}}